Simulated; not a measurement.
{"formula": "Ca2Fe2O5", "space_group": "Pnma", "property": "the thermal expansion, the Grüneisen parameter, and the volume and bulk modulus when warm", "method": {"name": "quasi-harmonic phonons, starting from the crystal as relaxed in r²SCAN+U (U = 2.5 eV on Fe)", "program": "The DFT code; the learned potential PET-OMat", "settings": {"functional": "r2SCAN+U", "axes": false}, "run_in": "r²SCAN+U", "by_quantity": ["bulk modulus: r²SCAN+U, Reuss's bound at 300 K", "Grüneisen parameter: r²SCAN+U, quasi-harmonic to first order, at 300 K", "heat capacity: r²SCAN+U, quasi-harmonic to first order, at constant pressure, with the electrons' part, if any, at 300 K", "linear thermal expansion: r²SCAN+U, quasi-harmonic to first order, at 300 K; a mean over directions", "mean linear thermal expansion: r²SCAN+U, quasi-harmonic to first order; a mean over directions"], "in_general": "Phonons at a few wavevectors are calculated with the crystal pulled and pushed, after relaxing it in the chosen functional. Grüneisen's relation gives the expansion, at the volume of 0 K. Further anharmonicity and magnetic disorder are left out. For 50 simple crystals at 300 K, PBEsol and r²SCAN were typically 5–10% off measurement, and one time in ten a quarter off (Adachi, 2009; Corruccini and Gniewek, 1961; others). The DFT code gives the forces and stresses. Our own scripts take the compliance and the phonons by finite differences, and sum over the modes. Learned potentials, on structures that they relaxed, usually guide the choice of wavevectors and swelling.", "caveats": ["Learned potentials only chose its wavevectors and screened its stability.", "This first-order formula was chosen here over the full quasi-harmonic one because it matched measured expansions better, and this crystal may have been among those compared."]}, "structure": {"cell": {"a": 5.449, "b": 14.689, "c": 5.593}, "sites": [["Ca", "8d", 0.0283, 0.1084, 0.4786], ["Fe", "4a", 0, 0, 0], ["Fe", "4c", 0.054, 0.25, 0.9362], ["O", "4c", 0.4002, 0.25, 0.8723], ["O", "8d", 0.0299, 0.6406, 0.9229], ["O", "8d", 0.2284, 0.5179, 0.2715]], "relaxed_in": "r²SCAN+U (U = 2.5 eV on Fe)", "starting_structure": "a measured one from the Crystallography Open Database"}, "values": {"mean_linear_thermal_expansion_at_300_K_by_r²SCAN+U_in_10⁻⁶/K": 8.8, "mean_linear_thermal_expansion_from_300_to_1000_K_by_r²SCAN+U_in_10⁻⁶/K": 10.3, "mean_Grüneisen_parameter_at_300_K_by_r²SCAN+U": 1.34, "thermal_pressure_coefficient_at_300_K_by_r²SCAN+U_in_MPa/K": 3.55, "Reuss_bulk_modulus_at_300_K_by_r²SCAN+U_in_GPa": "131.6 (and 137.6 at 0 K without vibrations)", "heat_capacity_at_constant_pressure_at_300_K_by_r²SCAN+U_in_J/(K·mol_of_atoms)": 20.2, "volume_at_300_K_with_vibrations_by_r²SCAN+U_in_Å³_per_atom": "12.59 (and 12.44 without them)", "mean_linear_thermal_expansion_at_300_K_in_the_full_quasi-harmonic_approximation_by_r²SCAN+U_in_10⁻⁶/K": 9.2, "share_of_the_positive_part_of_the_expansion_at_300_K_that_modes_with_a_negative_Grüneisen_parameter_cancel_by_r²SCAN+U_in_%": 0}, "notes_on_the_results": {"notes": ["Thermal expansion, quasi-harmonic to first order, in the DFT code with r²SCAN+U. The phonons are frozen waves at one special wavevector, in a supercell of 72 atoms, with the crystal pulled and pushed by up to 0.8%. The wavevectors were chosen by the learned potential PET-OMat, which gives 10.3 × 10⁻⁶/K for the mean coefficient, on a structure that the potential relaxed and DFT didn't. In our tests on smaller cells such a set typically missed a denser one's mean coefficient by 1%, and one time in ten by 4%.", "At 300 K the mean linear coefficient is 8.8 × 10⁻⁶/K. The mean coefficient is 3.6 at 100 K, 7.2 at 200 K, 9.7 at 400 K, 10.1 at 500 K, 10.5 at 700 K, 10.8 at 1000 K and 10.9 at 1300 K, and averages 10.3 from 300 to 1000 K. The modes and the stiffness are kept as at 0 K, so a real crystal's coefficient usually rises further when hot.", "At 300 K the coefficient is the mean Grüneisen parameter, 1.34, times the heat capacity, 2.65 J/(K cm³), over three times the bulk modulus, 133.8 GPa by Reuss's bound, all at the volume that zero-point motion gives at 0 K. The first two multiply to the thermal pressure coefficient, by which the pressure rises at fixed volume: 3.55 MPa/K. The full quasi-harmonic approximation, which lets the crystal soften as it swells and here, as a simplification, takes each frequency as a straight line in the strain, gives 9.2 × 10⁻⁶/K, and in insulators tends to overshoot.", "The lowest third of the modes, at 154 cm⁻¹ on average and with 40% of their kinetic energy on Ca, have a Grüneisen parameter of 1.27, and add 3.3 × 10⁻⁶/K to the mean coefficient. For the middle third (292 cm⁻¹, 50% on O) those are 1.40 and 3.3, and for the highest (526 cm⁻¹, 87% on O) 1.35 and 2.3. In our test, a finer set of wavevectors typically moved such a parameter by under 0.1, but by up to 0.4, and a frequency by up to 6%. No mode at these wavevectors has a negative Grüneisen parameter.", "Zero-point motion changes the static crystal's volume by +0.77%, and warming to 300 K by a further +0.45%, which makes 12.59 Å³ per atom. That takes the bulk modulus from the static crystal's 137.6 GPa to 131.6. The heat capacity at 300 K is 20.0 J/(K·mol of atoms) at constant volume, and 20.2 at constant pressure.", "The calculated modes' frequencies follow, in cm⁻¹ at the volume of 0 K, with each one's Grüneisen parameter under an even pressure in brackets. At q = (0, 0, 1/2): 2 × 84 (0.52), 2 × 86 (0.45), 2 × 101 (0.26), 2 × 102 (0.24), 2 × 124 (2.10), 2 × 127 (1.78), 2 × 131 (1.76), 2 × 132 (0.97), 2 × 146 (1.06), 2 × 166 (1.45), 2 × 170 (2.41), 2 × 180 (1.98), 2 × 188 (1.48), 2 × 197 (0.82), 2 × 200 (0.82), 2 × 208 (1.20), 2 × 211 (2.00), 2 × 219 (1.71), 2 × 228 (1.52), 2 × 237 (2.09), 2 × 240 (1.86), 2 × 246 (1.75), 2 × 260 (1.86), 2 × 269 (1.33), 2 × 274 (1.12), 2 × 285 (1.24), 2 × 287 (0.85), 2 × 291 (1.61), 2 × 294 (1.45), 2 × 310 (1.42), 2 × 322 (1.16), 2 × 328 (1.66), 2 × 333 (0.79), 2 × 341 (0.74), 2 × 346 (0.77), 2 × 357 (1.85), 2 × 360 (1.20), 2 × 387 (1.67), 2 × 395 (1.03), 2 × 406 (1.12), 2 × 419 (1.25), 2 × 445 (0.88), 2 × 471 (1.14), 2 × 474 (1.26), 2 × 489 (2.28), 2 × 489 (2.15), 2 × 556 (1.08), 2 × 585 (1.76), 2 × 586 (1.37), 2 × 632 (1.39), 2 × 672 (1.13), 2 × 684 (1.00), 2 × 698 (1.31), 2 × 710 (1.30). Here q is in the reciprocal axes of the conventional cell.", "In DFT the crystal is stable at the wavevectors that were calculated, near the volume that zero-point motion gives it, and hasn't been tested elsewhere. It is stable throughout the zone in the learned potential PET-OMat, on a structure that the potential relaxed and DFT didn't. Left out are defects, melting and other changes of phase, and any anharmonicity beyond the modes' shift with strain. The spins keep their order at 0 K, so what its loss does to the volume, which makes Invar and other magnets shrink, is left out too."], "on_the_method": {"caveats": ["The wavevectors were chosen by the learned potential PET-OMat, which gives 10.3 × 10⁻⁶/K for the mean coefficient, on a structure that the potential relaxed and DFT didn't. In our tests on smaller cells such a set typically missed a denser one's mean coefficient by 1%, and one time in ten by 4%.", "For the middle third (292 cm⁻¹, 50% on O) those are 1.40 and 3.3, and for the highest (526 cm⁻¹, 87% on O) 1.35 and 2.3. In our test, a finer set of wavevectors typically moved such a parameter by under 0.1, but by up to 0.4, and a frequency by up to 6%."]}}, "run_times": {"this_calculation": ["The learned potential PET-OMat, relaxation, and quasi-harmonic phonons in supercells (36-atom unit cell): 95 s on 16 vCPUs (Intel Xeon).", "r²SCAN+U single point, 66 runs (spin-polarised): from 39 s (36 atoms, 60 k-points) to 26 min (72 atoms, 32 k-points) on 16 vCPUs, summing to 5.2 h.", "Together these used 84 vCPU-hours."]}}